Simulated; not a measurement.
{"formula": "Nb2AuC", "space_group": "R-3m", "property": "Mössbauer parameters", "of": {"nucleus": "197Au"}, "method": {"name": "r²SCAN", "program": "dft", "known_error": "Those of linear gold(I) were 11 to 38% too small, and those of square-planar gold(III) up to 1.9 mm/s off, most of all where the measured one is near zero."}, "notes": ["Spin–orbit coupling is left out, which can move the gradients at and beside Au. In our tests it moved some heavy elements' by next to nothing, and Bi's in Bi₂Se₃ by over half.", "The line was fitted to shifts from −1.47 to +2.45 mm/s, so one outside that range may be further off."], "values": {"sites": {"Au": {"isomer_shift_mm_per_s": null, "quadrupole_splitting_mm_per_s": -3.18, "Vzz_1e21_V_per_m2": -30.0, "asymmetry": 0, "Vzz_axis": "along c"}}}, "structure": {"cell": {"a": 3.165, "c": 20.787}, "sites": [["Nb", "6c", 0, 0, 0.2234], ["Au", "3a", 0, 0, 0], ["C", "3b", 0, 0, 0.5]], "relaxed_in": "r²SCAN", "starting_structure": "a calculated one from the Open Quantum Materials Database"}, "ground_state": {"method": "r²SCAN", "program": "dft", "energy_above_hull_meV_per_atom": 0, "magnetic_order": "none"}, "notes_on_the_results": {"notes": ["The parameters are for atoms at rest. Velocities are for the γ ray of 77.3 keV. The splitting has the sign of eQVzz, for the ground level's tabulated quadrupole moment Q of +547 mb (Stone, IAEA, INDC(NDS)-0833, 2021).", "At Au the isomer shift comes out as +4.52 mm/s.", "By Löwdin's projections in the DFT code, Au's d orbitals hold 9.59 electrons, and dxy + dx²−y² − (dxz + dyz)/2 − dz² is +0.11, with z along the axis of Vzz. These counts move charge from anions to cations, so they compare only between sites with like neighbours, and to about 0.03 electron. A positive imbalance makes Vzz more positive, but uneven p orbitals, which aren't counted, often outweigh it.", "The isomer shift is against a source in Pt, from the density at the nucleus by a straight line that is fitted to the measured shifts of 12 sites. It misses those by nearly a fifth of their range, so the shift isn't given as a value."]}, "run_times": {"this_property": ["r²SCAN single point with electric field gradients (4 atoms, 17,150 k-points): 73 s on 4 vCPUs (Intel Xeon).", "r²SCAN single point with electric field gradients on a coarser k-mesh as a check (4 atoms, 8,000 k-points): 45 s on 4 vCPUs (Intel Xeon).", "r²SCAN single point (4 atoms, 4,624 k-points): 25 s on 4 vCPUs (AMD EPYC).", "Together these used 9.5 vCPU-minutes."]}}